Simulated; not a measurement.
{"formula": "BaZnSnS4", "space_group": "Fdd2", "property": "point defect", "of": {"defect": "Sn vacancy", "site": ["Sn", "16b", 0.0701, 0.375, 0.2917]}, "method": {"name": "r²SCAN+rVV10 supercell at one k-point, searched from several starting structures in PBEsol, corrected for its size, and set against HSE06's band edges", "program": "VASP 6.6.1, with our DFT code for the band edges and the permittivity, and pydefect 0.10.1 for the correction"}, "notes": ["Charges from +2 to −4 were calculated, in a supercell of 56 atoms whose images lie 12.4 Å apart. There, at one mean-value k-point, away from Γ, VASP relaxed 57 defect structures with PBEsol, and then, with r²SCAN+rVV10, the best at each charge that the defect held. A relaxation stops, often at its first step in the second functional, once it is predicted to gain under 4 meV more in the first or 8 meV in the second, and that gain is counted. One that runs out of steps may have up to 50 meV left. The size correction (after Kumagai and Oba) uses a static permittivity of 7.5 to 9.1 by axis. Of two sites it is on the one that is lowest at a charge of −4, by 0.30 eV in PBEsol. Its other charges were started only there, and on another site its levels may differ.", "At a charge of −2 or above, the vacancy's holes can bond the anions around it in many ways. So further starting structures brought those anions together, or moved one towards the empty site. The most promising new structures, if any, were also relaxed in r²SCAN+rVV10, and count where it finds them clearly lower. A still lower one isn't ruled out.", "The remaining notes are on the crystal's structure and ground state.", "The gap in r²SCAN+rVV10 is typically 20 to 30% too narrow, by our tests."], "caution": "Some of these results are doubtful; see the notes after them.", "structure": {"cell": {"a": 21.391, "b": 21.868, "c": 12.689}, "sites": [["Ba", "8a", 0, 0, 0.0034], ["Ba", "8a", 0, 0, 0.5], ["Ba", "16b", 0.001, 0.2482, 0.0019], ["Zn", "16b", 0.0723, 0.1253, 0.2143], ["Zn", "16b", 0.1115, 0.1246, 0.7501], ["Sn", "16b", 0.0701, 0.375, 0.2917], ["Sn", "16b", 0.1132, 0.3757, 0.752], ["S", "16b", 0.0277, 0.3759, 0.6327], ["S", "16b", 0.0327, 0.124, 0.8718], ["S", "16b", 0.0457, 0.1261, 0.3886], ["S", "16b", 0.0482, 0.3742, 0.1083], ["S", "16b", 0.1248, 0.4573, 0.3776], ["S", "16b", 0.1263, 0.4569, 0.8791], ["S", "16b", 0.125, 0.0431, 0.1294], ["S", "16b", 0.1245, 0.0432, 0.6266]], "relaxed_in": "r²SCAN+rVV10", "starting_structure": "a measured one from the Crystallography Open Database"}, "values": {"host_band_gap_eV": 3.42, "stable_charges": [2, 0, -2, -3, -4], "further_charges_may_be_stable": true, "transition_levels": [{"charges": "+2/0", "above_valence_band_eV": 1.09, "below_conduction_band_eV": 2.32}, {"charges": "0/-2", "above_valence_band_eV": 2.34, "below_conduction_band_eV": 1.07}, {"charges": "-2/-3", "above_valence_band_eV": 2.98, "below_conduction_band_eV": 0.44}, {"charges": "-3/-4", "above_valence_band_eV": 3.02, "below_conduction_band_eV": 0.4}], "formation_energy_with_fermi_level_at_valence_band_top_eV": {"+2": -0.33, "+1": 0.9, "0": 1.86, "-1": 4.56, "-2": 6.55, "-3": 9.52, "-4": 12.54}, "formation_energy_with_fermi_level_in_mid_gap_eV": 1.86, "growth_for_these_energies": {"favours_the_defect": "most", "chemical_potentials_from_elements_at_0_K_eV": {"Sn": -1.58}, "in_equilibrium_with": ["the phases into which the crystal would decompose, in its place", "solid BaSnS₃ from the Materials Project", "solid BaS₃ from the Materials Project"]}, "opposite_growth": {"chemical_potentials_from_elements_at_0_K_eV": {"Sn": -0.36}, "in_equilibrium_with": ["the phases into which the crystal would decompose, in its place", "solid BaSnS₃ from the Materials Project", "solid BaSn₂S₃ from the Materials Project"], "adds_to_formation_energy_eV": 1.22}, "unpaired_electrons": {"+2": 0, "0": 0, "-2": 0, "-3": 1, "-4": 0}, "capture_of_a_carrier": {"charge_before": -2, "captures": "hole", "zero_phonon_line_eV": 1.99, "relaxation_energy_eV": 0.89, "mean_phonon_energy_meV": 15, "huang_rhys_factor": 61.1, "classical_barrier_to_nonradiative_capture_eV": 0.34, "emission_peak_if_radiative_eV": 1.1, "emission_width_at_300_K_eV": 0.51}}, "ground_state": {"method": "r²SCAN+rVV10", "program": "our DFT code", "energy_above_hull_meV_per_atom": 10, "magnetic_order": "none"}, "notes_on_the_results": {"notes": ["Aligned by the mean electrostatic potential, HSE06's valence-band top lies 0.41 eV below r²SCAN+rVV10's, and its conduction-band bottom 0.24 eV above r²SCAN+rVV10's, whose gap is 2.76 eV with the supercell's settings. These values leave out spin–orbit coupling, which narrows the ground state's gap by 0.02 eV. Unless it is said below, a deep level stays put while those edges move, so its depth changes by that edge's shift.", "The level (+2/0) takes more than one electron at once (negative U), and there the charge +1 lies 0.13 eV higher. The level (0/−2) takes more than one electron at once (negative U), and there the charge −1 lies 0.35 eV higher.", "At a charge of −4, its 4 nearest S (at first 2.37 to 2.42 Å away) move by up to 0.7 Å outwards and 0.2 Å inwards. At a charge of −3, with one unpaired electron and 90% of the atoms' spin on two S, its 4 nearest S (at first 2.37 to 2.42 Å away) move by up to 0.7 Å outwards and 0.5 Å inwards. At a charge of −2, one S atom nearby moves 1.1 Å towards the site, and then has 1 S at 2.12 Å, while 3 other S atoms move 0.6 to 1.0 Å. At a charge of 0, one S atom nearby moves 2.5 Å, into the empty site, and then has 2 S at 2.09 Å. At a charge of +2, one S atom nearby moves 2.3 Å, into the empty site, and then has 2 S at 2.04 to 2.06 Å, while one other S atom moves 2.3 Å towards the site, and 4 atoms have between them formed 3 S–S bonds of 2.04 to 2.07 Å.", "These energies put the crystal 10 meV per atom above its competing phases of other formulas, which is within the functional's error, so it is taken as level with them, which narrows the chemical potentials' range or fixes them.", "At a charge of −2 the defect can capture a hole from the valence-band top, which frees 1.99 eV. The atoms then move, by 9.2 amu^½ Å in mass-weighted distance, and give 0.89 eV to phonons, so the emission peaks at 1.10 eV. Of that relaxation, 0.15 eV is the correction for the cell's size, mostly for the ions' polarisation beyond it. The motion and its forces are only those within the cell. By the forces that set off that motion, the phonons' mean energy is 15 meV, and so the Huang–Rhys factor is 61. That makes the band 0.27 eV wide at half its height in the cold, and 0.51 eV at 300 K. The two states' parabolas cross 0.34 eV up, which is the classical barrier to capture without light. Any error in HSE06's gap passes into these energies. This capture is at the level (−1/−2), 1.99 eV above the valence-band top and 1.43 eV below the conduction-band bottom. That isn't among the levels above, since the state at a charge of −1 misses being stable by 0.35 eV where it comes nearest. In that state, with one unpaired electron and 84% of the atoms' spin on two S, one S atom nearby moves 1.7 Å towards the site, and then has 1 S at 1.99 Å. Stiff modes rule the phonons' mean energy, so the Huang–Rhys factor is a lower bound. The hole is taken from its band's edge, though by this method it first traps itself in this crystal, by 0.15 eV, which would lower the zero-phonon line by as much. In our tests in GaN, this method's emission peaks were 0.15 to 0.9 eV too low.", "With the Fermi level at the conduction-band bottom, Zn on Sn's site and a distant vacancy of Zn together cost 2.6 eV less, so there this vacancy may turn into such a pair.", "With the Fermi level less than 0.16 eV above the valence-band top, or less than 0.28 eV below the conduction-band bottom, its energy is below zero, so it would form until it had pushed the Fermi level back.", "The size correction reaches 4.0 eV, so the energy at a charge of −3 and −4 is less sure. By this method, the last electron at a charge of −3 and −4 is bound hardly more deeply, if at all, than one that traps itself in the perfect crystal, which gains 0.52 eV with its self-interaction avoided. So it may belong or pass to the host, and those charges may not be stable. The charge −3 is stable by only 0.02 eV, which is within this method's error, so it may not be stable at all. Only the nearest neighbours are listed, so longer bonds may be left out. HSE06 often makes so wide a gap too narrow, by a few tenths of an eV or, in the widest, by over 2 eV, so levels may lie further from one edge or both than is given, and one just inside the true gap may be missed. The edges' error also passes into the formation energies of charged states, and of those with a shallow or localised carrier."], "on_the_method": {"known_error": "This sort of defect wasn't checked systematically, but donors' levels deeper than 0.1 eV were 0.4 eV from measured ones on average, and anion vacancies' 0.6 eV; formation energies were 0.5 eV off for Schottky and Frenkel pairs, nearly all in halides, and a like calculation of neutral oxygen vacancies was 0.8 eV off."}}, "run_times": {"this_property": ["Our DFT code, r²SCAN single point, 2 runs (56 atoms): 15 s (2×2×2 k-mesh) and 43 s (3×3×3 k-mesh) on 16 vCPUs (AMD EPYC).", "Our DFT code, r²SCAN single point with band energies, 2 runs (56 atoms, 2×2×2 k-mesh): 27 s (bands at 4 k-points) and 60 s (bands at 35 k-points) on 16 vCPUs (AMD EPYC).", "Our DFT code, HSE06 single point with band energies (56 atoms, 4 k-points, bands at 1 k-point): 11 min on 32 vCPUs (Intel Xeon).", "Our DFT code, r²SCAN single point with band energies (56 atoms, 3×3×3 k-mesh, bands at 4 k-points): 83 s on 16 vCPUs (Intel Xeon).", "Our DFT code, r²SCAN DFPT Γ-point phonons, permittivity and Born charges with their ground state (56 atoms, 16 k-points, further k-points of its own for the field's response): 20 min on 16 vCPUs (Intel Xeon).", "pydefect, finite-size charge corrections, 55 runs: 1 to 3 s each on 4 vCPUs, summing to 1.8 min.", "Its runs, timed or not, include those on the perfect crystal, and any on an element, but not those behind its hull of competing phases."]}}